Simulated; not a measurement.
{"formula": "Tl2SrVCl6", "space_group": "R-3", "property": "refractive index and optical absorption", "method": {"name": "r²SCAN+U+rVV10 by independent particles, moved to HSE06's gap, without excitons, local fields, phonons or spin–orbit coupling", "program": "dft", "known_error": "We have no test on magnets, and in our tests on 54 other crystals with direct gaps over 1.2 eV, it missed the refractive index measured below the gap by 3% on average."}, "notes": ["In a magnet one shift for all transitions is crude, and those within an ion's own shell, which colour many such crystals, are missing. If p, d or f levels of Tl form a band edge, spin–orbit coupling mixes them, which can brighten a weak or forbidden transition, though not one that parity forbids, and can shrink the spread between polarisations.", "Spin–orbit coupling, which is left out, narrows the band gap by an estimated 0.28 eV, and may move the onsets by as much.", "The onsets share the error of HSE06's gap. In our tests on 44 magnetic insulators of 3d metals, HSE06 missed the measured gap, mostly an edge of absorption, by 0.7 eV on average, and was usually too wide.", "The remaining notes are on the crystal's structure and ground state.", "In our tests on five chlorides and bromides, the gap in r²SCAN with a U was up to 1.5 eV too narrow.", "With spin–orbit coupling a gap in r²SCAN+U+rVV10 is usually too narrow, so it needn't be nearer the real one than the gap without.", "r²SCAN+U+rVV10 can choose the wrong magnetic order, or give one to a crystal that really has none."], "caution": "Some of these results are doubtful; see the notes after them.", "structure": {"cell": {"a": 7.509, "c": 17.165}, "sites": [["Tl", "6c", 0, 0, 0.2643], ["Sr", "3a", 0, 0, 0], ["V", "3b", 0, 0, 0.5], ["Cl", "18f", 0.0317, 0.4386, 0.2492]], "relaxed_in": "r²SCAN+U+rVV10 (U = 1 eV on V)", "starting_structure": "a calculated one from the Alexandria database"}, "values": {"refractive_index_at_long_wavelengths": 1.88, "electronic_permittivity": 3.54, "refractive_index_at_589_nm": 1.93, "refractive_index_at_589_nm_by_polarisation": {"across c": 1.93, "along c": 1.91}, "birefringence_at_long_wavelengths": 0.02, "birefringence_at_589_nm": 0.022, "abbe_number": 28, "onset_of_direct_absorption_at_1_per_μm_eV": 3.86, "onset_above_band_gap_eV": 0.33, "onset_of_direct_absorption_at_10_per_μm_eV": 5.51, "direct_absorption_at_589_nm_per_μm": 0, "efficiency_of_an_ideal_solar_cell_0.5_μm_thick_by_direct_absorption_percent": 0.3}, "ground_state": {"method": "r²SCAN+U+rVV10", "program": "dft", "energy_above_hull_meV_per_atom": 46, "magnetic_order": "antiferromagnetic"}, "notes_on_the_results": {"notes": ["Every transition is moved up by 0.76 eV, which makes the least direct gap 3.54 eV, as in HSE06. That is also its band gap, to within 0.02 eV.", "The transition across r²SCAN+U+rVV10's least direct gap is forbidden or nearly so: its Kane energy 2|p|²/m is under 0.01 eV. The first transition at that point whose mean Kane energy is 1 eV or more lies 1.90 eV higher.", "Direct absorption that is under 1 per μm, but can still matter in a thick piece, begins at the least direct gap of 3.54 eV.", "Some polarisation reaches 1 per μm at 3.82 eV, and at 3.91 eV all of them do, a spread of 0.09 eV. By axis, it is first reached at 3.84 eV across c and 3.91 eV along c.", "Up to 11 eV, the mean ε₂, smoothed by 0.1 eV, has peaks of 0.42 at 5.0 eV and 6.3 at 6.9 eV.", "The order of its spins splits polarisations that the given structure makes alike, so the spread of the onsets is unsure, and the birefringence may owe something to that order.", "The remaining notes are on the crystal's structure and ground state.", "The spins lie 7.2 Å or more apart and hardly couple, so they would be paramagnetic at all but the lowest temperatures."]}, "run_times": {"this_property": ["HSE06 single point with band energies (20 atoms, 18 k-points, bands at 6 k-points, spin-polarised): 60 s on 32 vCPUs (Intel Xeon).", "r²SCAN+U+rVV10 single point with independent-particle optics (20 atoms, 108 k-points, 211 bands, k·p interpolation between the k-points, spin-polarised): 2.3 min on 16 vCPUs (Intel Xeon).", "r²SCAN+U+rVV10 single point with independent-particle optics (20 atoms, 108 k-points, 1 k-point for the optics, 63 empty bands, spin-polarised): 1.8 min on 16 vCPUs (Intel Xeon).", "Together these used 98 vCPU-minutes."]}}